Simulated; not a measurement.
{"formula": "Ca2CdAs2", "space_group": "Cmc2_1", "property": "band gap", "method": {"name": "HSE06, without phonons or spin–orbit coupling, but for the values that name the coupling", "program": "dft", "known_error": "In our tests on 150 semiconductors to which it gave 1 to 4 eV, HSE06 missed the measured gap by 0.3 eV on average, and was up to about 1 eV too narrow in ionic ones."}, "values": {"band_gap_eV": 1.63, "gap_type": "direct", "valence_top_at": "Γ", "conduction_bottom_at": "Γ", "least_direct_gap_eV": 1.63, "band_gap_with_spin_orbit_eV": 1.58}, "measured": ["Measured: band gap 1.0 eV (UV/vis absorption)."], "structure": {"cell": {"a": 4.298, "b": 16.37, "c": 7.125}, "sites": [["Ca", "4a", 0, 0.0327, 0], ["Ca", "4a", 0, 0.2001, 0.3433], ["Cd", "4a", 0, 0.4015, 0.1643], ["As", "4a", 0, 0.1807, 0.7708], ["As", "4a", 0, 0.4356, 0.7879]], "relaxed_in": "r²SCAN+rVV10", "starting_structure": "a measured one from the Crystallography Open Database"}, "ground_state": {"method": "r²SCAN+rVV10", "program": "dft", "energy_above_hull_meV_per_atom": 0, "band_gap_eV": 1.36, "magnetic_order": "none"}, "notes_on_the_results": {"notes": ["The gap with spin–orbit coupling is HSE06's, less the 0.05 eV that the coupling takes from the gap in r²SCAN on this structure."]}, "run_times": {"this_property": ["HSE06 single point with band energies (10 atoms, 80 k-points, bands at 1 k-point): 41 s on 16 vCPUs (AMD EPYC).", "r²SCAN single point, 2 runs (10 atoms): 10 s (48 k-points) and 14 s (162 k-points) on 4 vCPUs.", "r²SCAN single point with band energies, 2 runs (10 atoms, 48 k-points): 16 s (bands at 4 k-points) and 24 s (bands at 66 k-points) on 4 vCPUs (Intel Xeon).", "r²SCAN+SOC single point with band energies (10 atoms, 48 k-points, with a search for the band edges over many further k-points): 53 s on 16 vCPUs (AMD EPYC).", "Together these used 29 vCPU-minutes.", "Of these, the runs added for a study of the band edges with spin–orbit coupling (methods run: r²SCAN, r²SCAN+SOC) used 18 vCPU-minutes.", "A calculation may also rest on runs that weren't added for it."]}}